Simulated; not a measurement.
{"material": "amorphous Ta₄₃Si₂₅Zr₁₉Al₁₃ oxide", "family": "amorphous high-κ oxides", "design": {"base": "Ta", "second": "Si", "second_percent": 25, "third": "Al", "third_percent": 13, "fourth": "Zr", "fourth_percent": 19, "nitrogen": 0}, "nominal_atomic_percent": {"Al": 4.13, "O": 68.25, "Si": 7.94, "Ta": 13.65, "Zr": 6.03}, "method": "One cell of this glass, which learned potentials quenched from the melt and DFT then relaxed. One cell's values scatter about the glass's. Springs kept the hot anions from pairing. So fast a quench leaves more disorder than a real glass has, and the composition may really crystallise or unmix. VASP then calculated the cells in r²SCAN+rVV10 at one k-point, without spin. A cell counts as relaxed if no force is over 0.15 eV/Å. A learned potential proposes how the ions follow a strain or a field, and directions in which it slides are pinned. That can leave one cell's modulus a fifth too high. The moduli are Voigt's averages, an upper bound. Neighbours are counted within 1.32 times the cation's usual distance to its three nearest anions, and their means are over the cations. The mean bond length averages each kind of bond's median. The formation energy is from the elements' crystals and molecules, whose runs had their own cutoff and k-meshes, with no correction. The electrons' responses are plain r²SCAN's. The spectrum is of independent electrons on a finer mesh, with the empty bands raised by HSE06's shift. Tauc's line is fitted where α is 30,000 to 200,000 per cm, and no gap is given where it ends well below the cells' lowest transitions. The index is at 633 nm, from ε∞ in a finite field, with that spectrum's dispersion.", "check_against_measurements": {"summary": "Against measurements on dense films and bulk glasses of oxides and oxynitrides, this method's mean error, and its root-mean-square error in a change, were: density 1% low and 5% (45 cases); Young's modulus 18% low and 21% (29 cases); index 1% high and 3% (34 cases); dielectric constant κ 3% low and 37% (76 cases); Tauc gap 13% low and 23% (31 cases, and 1 with no value). Over amorphous materials of all sorts, they were 1% high and 2% for 50 bond lengths, and 1% high and 13% for 53 coordination numbers. No formation energy or thermal conductivity was compared.", "properties": {"density": {"bar": "met", "least_change_taken_as_resolved": "12%"}, "Young's modulus": {"bar": "missed, with an error in a change of 21% (23% among films), against a bar of 11% and 64% for predicting no change", "least_change_taken_as_resolved": "26%"}, "refractive index": {"bar": "missed, with an error in a change of 4.1% among films, against a bar of 3.5% and 19% for predicting no change", "least_change_taken_as_resolved": "7%"}, "dielectric constant κ": {"bar": "missed, with an error in a change of 37% (45% among films), against a bar of 15% and 90% for predicting no change", "least_change_taken_as_resolved": "57%"}, "Tauc gap": {"bar": "missed, with an error in a change of 23%, against a bar of 9% and 39% for predicting no change", "least_change_taken_as_resolved": "26%"}, "mean bond length": {"bar": "missed, with an error in a change of 2.7% among films, against a bar of 2% and 22% for predicting no change", "least_change_taken_as_resolved": "4%"}, "mean coordination number": {"bar": "missed, with an error in a change of 13% (15% among films), against a bar of 10% and 69% for predicting no change", "least_change_taken_as_resolved": "17%"}}}, "atoms_in_the_cell": {"Al": 4, "O": 69, "Si": 8, "Ta": 14, "Zr": 6}, "density_g_per_cm3": 5.463, "youngs_modulus_gpa": 97.431, "mean_coordination": 5.156, "mean_bond_length_angstrom": 1.917, "formation_energy_ev_per_atom": -3.127, "static_dielectric_constant": 12.855, "refractive_index": 1.915, "tauc_gap_ev": 4.795, "bulk_modulus_gpa": 79.493, "shear_modulus_gpa": 37.597, "electronic_dielectric_constant": 3.547, "hse06_gap_between_levels_at_gamma_ev": 4.671, "failures": [], "structure_from_the_learned_potential": {"cubic_cell_side_angstrom": 11.136, "positions_angstrom": {"Al": [[7.812, 7.607, 4.998], [3.815, 3.393, 9.353], [1.09, 7.947, 1.52], [10.31, 1.09, 4.875]], "O": [[10.576, 8.578, 2.131], [1.156, 3.505, 0.018], [8.658, 1.622, 4.805], [9.257, 9.596, 7.974], [10.632, 5.228, 7.244], [5.971, 7.424, 9.519], [1.649, 3.501, 7.37], [4.325, 5.959, 0.216], [8.38, 7.357, 6.639], [0.826, 1.779, 5.067], [4.968, 6.804, 6.983], [0.246, 8.543, 5.667], [4.297, 10.872, 11.02], [8.251, 5.539, 8.642], [1.961, 6.296, 6.806], [5.047, 10.51, 5.818], [3.147, 8.744, 6.921], [4.945, 8.421, 0.649], [9.273, 1.194, 10.097], [0.662, 8.334, 11.006], [6.252, 0.642, 9.464], [0.547, 1.74, 9.056], [2.722, 3.808, 2.146], [7.766, 9.587, 10.011], [10.387, 2.742, 6.872], [8.022, 8.221, 1.218], [6.372, 9.054, 7.53], [0.157, 3.101, 3.02], [5.982, 2.614, 4.779], [4.235, 10.392, 8.437], [9.49, 7.422, 9.918], [3.616, 6.891, 4.705], [1.448, 10.8, 7.458], [3.553, 7.769, 9.582], [2.616, 4.733, 9.523], [1.457, 9.997, 1.536], [5.584, 1.745, 6.952], [6.45, 3.192, 2.107], [6.409, 6.557, 4.759], [3.728, 1.671, 9.324], [8.107, 2.28, 7.901], [10.584, 0.02, 3.492], [0.467, 5.866, 3.895], [7.829, 3.996, 6.105], [8.841, 7.318, 3.632], [4.319, 3.571, 11.084], [0.435, 8.35, 8.439], [9.119, 10.521, 0.959], [1.631, 6.233, 1.174], [7.248, 5.035, 11.135], [5.003, 4.714, 5.367], [9.715, 6.28, 1.351], [10.476, 0.239, 6.433], [7.216, 9.245, 4.955], [9.837, 3.79, 0.733], [9.862, 3.751, 9.393], [3.0, 1.468, 6.653], [8.579, 4.5, 3.562], [7.49, 0.089, 6.713], [4.393, 10.116, 2.461], [1.99, 8.276, 3.108], [3.029, 3.215, 4.802], [5.64, 5.522, 2.475], [0.37, 6.008, 9.666], [2.496, 10.312, 4.906], [2.397, 0.917, 2.852], [0.045, 1.14, 0.886], [4.385, 3.92, 7.785], [6.591, 10.425, 1.118]], "Si": [[9.223, 7.64, 2.132], [6.56, 10.006, 6.165], [7.851, 9.652, 0.478], [4.926, 6.331, 5.417], [4.661, 0.418, 9.575], [11.134, 7.596, 9.792], [5.066, 9.989, 0.981], [4.749, 7.322, 10.633]], "Ta": [[10.689, 2.392, 10.623], [4.559, 8.278, 8.053], [11.001, 9.606, 7.119], [7.354, 2.038, 6.091], [1.245, 5.203, 8.05], [4.406, 2.994, 6.192], [2.653, 10.156, 3.065], [3.305, 10.703, 6.618], [0.844, 1.747, 7.16], [2.482, 4.728, 0.474], [10.782, 10.688, 1.759], [5.769, 4.453, 0.968], [9.113, 4.103, 7.557], [1.909, 2.618, 3.467]], "Zr": [[10.266, 4.762, 2.727], [6.633, 4.384, 3.87], [7.989, 7.777, 8.467], [8.082, 0.265, 8.83], [9.152, 5.309, 10.586], [1.595, 7.1, 4.886]]}}, "structure_relaxed_by_dft": {"cubic_cell_side_angstrom": 11.115, "positions_angstrom": {"Al": [[7.821, 7.588, 4.983], [3.8, 3.384, 9.332], [1.115, 7.952, 1.515], [10.284, 1.093, 4.847]], "O": [[10.571, 8.562, 2.12], [1.135, 3.518, 0.006], [8.63, 1.619, 4.775], [9.238, 9.593, 7.975], [10.602, 5.245, 7.23], [5.963, 7.401, 9.508], [1.646, 3.506, 7.347], [4.319, 5.94, 0.236], [8.403, 7.36, 6.62], [0.822, 1.783, 5.043], [4.962, 6.791, 6.974], [0.241, 8.532, 5.641], [4.284, 10.864, 11.034], [8.231, 5.545, 8.628], [1.972, 6.286, 6.79], [5.024, 10.47, 5.806], [3.126, 8.724, 6.914], [4.964, 8.415, 0.649], [9.231, 1.196, 10.087], [0.663, 8.341, 10.982], [6.225, 0.671, 9.474], [0.514, 1.751, 9.023], [2.731, 3.798, 2.133], [7.718, 9.562, 9.988], [10.356, 2.764, 6.833], [8.005, 8.207, 1.218], [6.361, 9.026, 7.518], [0.141, 3.069, 2.98], [5.944, 2.589, 4.768], [4.227, 10.363, 8.438], [9.467, 7.43, 9.902], [3.631, 6.894, 4.687], [1.435, 10.781, 7.462], [3.541, 7.746, 9.586], [2.616, 4.73, 9.503], [1.497, 9.963, 1.527], [5.554, 1.717, 6.943], [6.446, 3.158, 2.124], [6.422, 6.534, 4.759], [3.682, 1.66, 9.307], [8.077, 2.276, 7.88], [10.58, 0.021, 3.47], [0.493, 5.837, 3.892], [7.786, 3.982, 6.079], [8.848, 7.292, 3.62], [4.311, 3.552, 11.054], [0.433, 8.308, 8.401], [9.135, 10.492, 0.916], [1.623, 6.238, 1.176], [7.234, 5.026, 0.018], [4.995, 4.704, 5.352], [9.712, 6.268, 1.329], [10.453, 0.251, 6.415], [7.21, 9.219, 4.935], [9.793, 3.765, 0.72], [9.834, 3.747, 9.353], [2.976, 1.469, 6.639], [8.585, 4.505, 3.555], [7.467, 0.078, 6.695], [4.413, 10.089, 2.497], [1.99, 8.26, 3.114], [3.002, 3.24, 4.798], [5.636, 5.497, 2.487], [0.351, 5.988, 9.675], [2.468, 10.301, 4.92], [2.406, 0.921, 2.841], [0.091, 1.117, 0.845], [4.396, 3.912, 7.779], [6.599, 10.43, 1.134]], "Si": [[9.217, 7.624, 2.118], [6.538, 9.97, 6.147], [7.841, 9.64, 0.475], [4.932, 6.321, 5.407], [4.635, 0.42, 9.579], [11.11, 7.587, 9.776], [5.072, 9.981, 1.008], [4.747, 7.303, 10.627]], "Ta": [[10.648, 2.397, 10.625], [4.542, 8.263, 8.051], [10.968, 9.587, 7.1], [7.326, 2.015, 6.074], [1.232, 5.204, 8.036], [4.388, 2.989, 6.179], [2.662, 10.138, 3.076], [3.286, 10.681, 6.623], [0.838, 1.749, 7.149], [2.476, 4.731, 0.475], [10.79, 10.65, 1.736], [5.757, 4.418, 0.979], [9.086, 4.098, 7.531], [1.896, 2.613, 3.463]], "Zr": [[10.271, 4.76, 2.718], [6.642, 4.363, 3.874], [7.967, 7.761, 8.45], [8.049, 0.266, 8.82], [9.131, 5.307, 10.554], [1.607, 7.097, 4.881]]}}, "run_times": ["melt and quench on the learned potential PET-MAD-S 1.6 (with VASP's single points, to correct its pressure), 6 runs (100 to 101 atoms): 5,637 to 5,931 s each on 4 vCPUs (AMD EPYC).", "r²SCAN+rVV10 relaxation in VASP, 6 runs (100 to 101 atoms): 244 to 1,540 s each on 16 vCPUs (Intel Xeon).", "r²SCAN response to a field in VASP, 4 runs (100 to 101 atoms): 939 to 2,658 s each on 16 vCPUs (AMD EPYC, Intel Xeon).", "r²SCAN+rVV10 force constants in VASP, 4 runs (100 to 101 atoms): 423 to 735 s each on 16 vCPUs (AMD EPYC, Intel Xeon).", "r²SCAN+rVV10 elastic constants in VASP, 6 runs (100 to 101 atoms): 638 to 1,479 s each on 16 vCPUs (AMD EPYC, Intel Xeon).", "HSE06 levels in VASP, 4 runs (100 to 101 atoms): 164 to 193 s each on 16 vCPUs (AMD EPYC, Intel Xeon).", "r²SCAN optical spectrum in VASP, 4 runs (100 to 101 atoms): 430 to 681 s each on 16 vCPUs (AMD EPYC, Intel Xeon)."]}